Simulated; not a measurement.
{"formula": "Na2TlPuI6", "space_group": "R3", "property": "magnetic ground state among collinear orders", "method": {"name": "r²SCAN+U (U = 1 eV on Pu)", "program": "dft", "known_error": "Our tests don't give its error for the magnetic order of a compound of Np or Pu, and it can choose the wrong order, or give one to a crystal that really has none."}, "notes": ["The moments are spins alone, and a site's is that within a sphere whose radius is about 0.4 of its atom's shortest bond.", "The values with spin–orbit coupling rest on a further run, with no atom moved and the spins started along c. All the others leave it out. A small change in an actinide's spin doesn't show that the coupling matters little.", "The moments on plutonium are the spins alone, without the orbital moment, which opposes the spin and is usually as large or larger. The real moments on plutonium, and their order, may be quite different, or they may vanish. With five 5f electrons plutonium's real moment is about 1 μB at most, and with six it is zero, so a larger spin here doesn't mean a larger real moment."], "caution": "Some of these results are doubtful; see the notes after them.", "values": {"magnetic_order": "ferromagnetic", "kind_of_order_is_decided_in_this_method": false, "net_moment_μB_per_formula_unit": 5.0, "magnetisation_T": 0.14, "site_moments_μB": {"Pu": 4.93}, "with_spin_orbit": {"sizes_of_spin_moments_μB": {"Pu": 4.77}, "net_spin_moment_μB_per_formula_unit": 4.86}, "without_it_on_the_same_k_points": {"sizes_of_spin_moments_μB": {"Pu": 4.93}, "net_spin_moment_μB_per_formula_unit": 5.0}, "list_of_orders": [{"order": "parallel spins", "energy_meV_per_magnetic_atom": 0}, {"order": "spins opposed in half of the Pu–Pu pairs at 8.11 Å and all at 8.82 Å", "energy_meV_per_magnetic_atom": 0.0}, {"order": "spins opposed in half of the Pu–Pu pairs at 8.11 Å and none at 8.82 Å", "energy_meV_per_magnetic_atom": 0.1}, {"order": "spins opposed in none of the Pu–Pu pairs at 8.11 Å and all at 8.82 Å", "energy_meV_per_magnetic_atom": 0.1}, {"order": "spins opposed in all of the Pu–Pu pairs at 8.11 Å and none at 8.82 Å", "energy_meV_per_magnetic_atom": 0.1}]}, "structure": {"cell": {"a": 8.112, "c": 22.453}, "sites": [["Na", "3a", 0, 0, 0], ["Na", "3a", 0, 0, 0.4879], ["Tl", "3a", 0, 0, 0.1872], ["Pu", "3a", 0, 0, 0.6749], ["I", "9b", 0.0038, 0.3443, 0.4157], ["I", "9b", 0.0162, 0.6294, 0.2542]], "relaxed_in": "r²SCAN+U (U = 1 eV on Pu)", "starting_structure": "a calculated one from the Alexandria database"}, "ground_state": {"method": "r²SCAN+U", "program": "dft", "energy_above_hull_meV_per_atom": 17}, "notes_on_the_results": {"notes": ["By their coarse meshes of k-points, the list's energies can be several meV off.", "The magnetic order is undecided, since the lowest states are too close to rank with confidence. One of them has opposed spins and no net moment, and the values are for another. The spins lie 8.1 Å or more apart and hardly couple, so they would be paramagnetic at all but the lowest temperatures.", "This is the lowest state found from eight collinear starts. The list's distances and energies, per Pu, are from rougher runs with fewer k-points, on the structure relaxed from parallel spins. With the full k-points, and relaxed only where that promised a gain, the best other state lies within 0.1 meV per Pu of it. The gap depends on the order: in r²SCAN+U and on the same k-points, another state, with opposed spins and no net moment, has a gap that is 0.08 eV wider. The list leaves out further states, from +0.1 up.", "An order of the f orbitals shifts atoms by up to 0.03 Å, which is averaged out in the structure that is given.", "The electrons with a U may settle in several states, and this is the lowest that a search found in this cell. The orbitals with a U have less symmetry than the starting structure, and the atoms were free to follow. A run that starts from free atoms' orbitals, with high parallel spins, ends instead in another insulating state. That lies 4 meV per atom above the lowest state that a search of the orbitals finds, with both on a starting guess that a learned potential had relaxed and DFT hadn't."]}}